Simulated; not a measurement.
{"formula": "Cd4SiSe6", "space_group": "Cc", "property": "electric field gradients and quadrupole couplings", "method": {"name": "r²SCAN+rVV10", "program": "dft", "known_error": "In our tests on 74 crystals, 83 quadrupole couplings of various elements lay typically 10% from the measured ones, and within 25% four times in five, though small ones can be far off."}, "notes": ["The gradients are for atoms at rest. Vzz is the tensor's principal value of largest size. A site's number counts its element's sites in the structure's order.", "The remaining notes are on the crystal's structure and ground state.", "The gap in r²SCAN+rVV10 is typically 20 to 30% too narrow, by our tests."], "values": {"sites": {"Cd1": {"Vzz_1e21_V_per_m2": 3.83, "asymmetry": 0.59, "Vzz_axis": "at 88° to its shortest bond (to Se)"}, "Cd2": {"Vzz_1e21_V_per_m2": 6.55, "asymmetry": 0.51, "Vzz_axis": "at 87° to its shortest bond (to Se)"}, "Cd3": {"Vzz_1e21_V_per_m2": 5.9, "asymmetry": 0.57, "Vzz_axis": "at 79° to its shortest bond (to Se)"}, "Cd4": {"Vzz_1e21_V_per_m2": 5.39, "asymmetry": 0.79, "Vzz_axis": "at 86° to its shortest bond (to Se)"}, "Si": {"Vzz_1e21_V_per_m2": -0.71, "asymmetry": 0.67}, "Se1": {"Vzz_1e21_V_per_m2": 15.8, "asymmetry": 0.5}, "Se2": {"Vzz_1e21_V_per_m2": 17.4, "asymmetry": 0.56}, "Se3": {"Vzz_1e21_V_per_m2": 19.7, "asymmetry": 0.7}, "Se4": {"Vzz_1e21_V_per_m2": 5.11, "asymmetry": 0.61}, "Se5": {"Vzz_1e21_V_per_m2": 19.5, "asymmetry": 0.69}, "Se6": {"Vzz_1e21_V_per_m2": 5.37, "asymmetry": 0.75}}}, "structure": {"cell": {"a": 12.868, "b": 7.376, "c": 12.842, "beta": 110.08}, "sites": [["Cd", "4a", 0, 0.0718, 0], ["Cd", "4a", 0.1314, 0.2995, 0.343], ["Cd", "4a", 0.315, 0.3914, 0.6943], ["Cd", "4a", 0.3414, 0.105, 0.0091], ["Si", "4a", 0.0663, 0.2336, 0.7569], ["Se", "4a", 0.1071, 0.4797, 0.6708], ["Se", "4a", 0.1421, 0.2791, 0.9423], ["Se", "4a", 0.1416, 0.0119, 0.2066], ["Se", "4a", 0.3216, 0.2507, 0.5074], ["Se", "4a", 0.3806, 0.2555, 0.2102], ["Se", "4a", 0.4465, 0.2654, 0.8866]], "relaxed_in": "r²SCAN+rVV10", "starting_structure": "a measured one from the Crystallography Open Database"}, "ground_state": {"method": "r²SCAN+rVV10", "program": "dft", "energy_above_hull_meV_per_atom": 0, "magnetic_order": "none"}, "run_times": {"this_property": ["r²SCAN+rVV10 single point with electric field gradients (22 atoms, 64 k-points): 31 s on 16 vCPUs (AMD EPYC)."]}}